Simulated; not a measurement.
{"formula": "C16H12Cl2N4Zn", "space_group": "P-1", "property": "band gap", "method": {"name": "HSE06, without phonons or spin–orbit coupling, but for the values that name the coupling", "program": "dft", "known_error": ""}, "notes": ["Coordinates of k are in the reciprocal axes of the conventional cell."], "values": {"band_gap_eV": 3.08, "gap_type": "indirect", "valence_top_at": "Γ", "conduction_bottom_at": "zone-boundary point k = (0, 0.5, 0.5)", "least_direct_gap_eV": 3.11, "least_direct_gap_at": "zone-boundary point k = (0, 0.5, 0.5)", "band_gap_with_spin_orbit_eV": 3.08}, "structure": {"cell": {"a": 7.854, "b": 8.758, "c": 11.67, "alpha": 83.31, "beta": 87.29, "gamma": 72.96}, "sites": [["Zn", "2i", 0.1464, 0.3361, 0.2448], ["C", "2i", 0.2042, 0.1577, 0.4721], ["C", "2i", 0.2337, 0.4741, 0.0189], ["C", "2i", 0.231, 0.9867, 0.9825], ["C", "2i", 0.2783, 0.096, 0.5813], ["C", "2i", 0.2642, 0.6633, 0.5023], ["C", "2i", 0.3239, 0.4926, 0.9133], ["C", "2i", 0.2951, 0.8526, 0.0591], ["C", "2i", 0.3258, 0.0122, 0.88], ["C", "2i", 0.341, 0.595, 0.6102], ["C", "2i", 0.3408, 0.7585, 0.4282], ["C", "2i", 0.4261, 0.2795, 0.4299], ["C", "2i", 0.4488, 0.2362, 0.0701], ["C", "2i", 0.4829, 0.9023, 0.8533], ["C", "2i", 0.4583, 0.7395, 0.0355], ["C", "2i", 0.5015, 0.2122, 0.5401], ["C", "2i", 0.4931, 0.6231, 0.6441], ["N", "2i", 0.2762, 0.2475, 0.398], ["N", "2i", 0.2943, 0.3488, 0.0957], ["N", "2i", 0.4245, 0.1206, 0.6145], ["N", "2i", 0.4755, 0.3902, 0.8867], ["H", "2i", 0.0872, 0.1312, 0.4441], ["H", "2i", 0.1139, 0.5651, 0.0417], ["H", "2i", 0.1076, 0.0753, 0.0021], ["H", "2i", 0.1464, 0.6362, 0.4763], ["H", "2i", 0.2151, 0.0227, 0.6404], ["H", "2i", 0.2679, 0.5975, 0.8526], ["H", "2i", 0.2247, 0.8318, 0.1388], ["H", "2i", 0.2745, 0.1207, 0.8219], ["H", "2i", 0.2796, 0.5174, 0.6658], ["H", "2i", 0.2859, 0.8101, 0.3441], ["H", "2i", 0.446, 0.4342, 0.2743], ["H", "2i", 0.4448, 0.0757, 0.2253], ["Cl", "2i", -0.0022, 0.5927, 0.2619], ["Cl", "2i", -0.0021, 0.1588, 0.2266]], "relaxed_in": "r²SCAN+rVV10", "starting_structure": "a measured one from the Crystallography Open Database"}, "ground_state": {"method": "r²SCAN+rVV10", "program": "dft", "energy_above_hull_meV_per_atom": 232, "band_gap_eV": 2.38, "magnetic_order": "none"}, "notes_on_the_results": {"notes": ["Spin–orbit coupling doesn't change the gap in r²SCAN on this structure, and so is taken not to change HSE06's.", "The remaining notes are on the crystal's structure and ground state.", "Its volume ends 6% smaller than in the measured structure from which it began. The calculation leaves out thermal and zero-point expansion."]}, "run_times": {"this_property": ["HSE06 single point with band energies (70 atoms, 12 k-points, bands at 7 k-points): 53 s on 32 vCPUs (Intel Xeon).", "r²SCAN single point, 2 runs (70 atoms): 5 s (12 k-points) and 52 s (60 k-points) on 16 vCPUs.", "r²SCAN single point with band energies, 3 runs (70 atoms, 12 k-points): from 8 s (bands at 15 k-points) to 73 s (bands at 65 k-points) on 16 vCPUs, summing to 1.7 min.", "r²SCAN+SOC single point with band energies (70 atoms, 12 k-points, with a search for the band edges over many further k-points): 47 s on 16 vCPUs (Intel Xeon).", "Together these used 83 vCPU-minutes.", "Of these, the runs added for a study of the band edges with spin–orbit coupling (methods run: r²SCAN, r²SCAN+SOC) used 55 vCPU-minutes.", "A calculation may also rest on runs that weren't added for it."]}}